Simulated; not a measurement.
{"formula": "K6Si2O7", "space_group": "P2_1/c", "property": "point defect", "of": {"defect": "As on Si's site"}, "method": {"name": "r²SCAN supercell at one k-point, searched from several starting structures in PBEsol, relaxed in VASP, given its energies by single points in our DFT code, corrected for its size, and set against HSE06's band edges", "program": "VASP 6.6.1 for the supercells' structures, with our DFT code for their energies, our DFT code for the band edges and the permittivity, and pydefect 0.10.1 for the correction", "known_error": "Twenty donors' levels were 0.15 eV from measured ones on average, but the seven deeper than 0.1 eV were 0.4 off and the worst 1.4; formation energies were 0.5 eV off for Schottky and Frenkel pairs, nearly all in halides, and a like calculation of neutral oxygen vacancies was 0.8 eV off. All those tests but the oxygen vacancies' had VASP's energies for the supercells, and not our DFT code's. The cells weren't relaxed again in our DFT code, which would usually change the energies only slightly. A capture's relaxation and emission peak are more sensitive to that."}, "notes": ["Charges from +1 to −1 were calculated, in a supercell of 60 atoms whose images lie 10.9 Å apart. There, at one mean-value k-point, away from Γ, VASP relaxed twelve defect structures with PBEsol, and then, with r²SCAN, the best at each charge that the defect held. A relaxation stops, often at its first step in the second functional, once it is predicted to gain under 4 meV more in the first or 8 meV in the second, and that gain is counted. One that runs out of steps may have up to 50 meV left. The size correction (after Kumagai and Oba) uses a static permittivity of 6.3 to 7.8 by axis.", "The remaining notes are on the crystal's structure and ground state.", "The gap in r²SCAN is typically 20 to 30% too narrow, by our tests."], "caution": "Some of these results are doubtful; see the notes after them.", "values": {"host_band_gap_eV": 5.25, "stable_charges": [1, -1], "transition_levels": [{"charges": "+1/-1", "above_valence_band_eV": 3.31, "below_conduction_band_eV": 1.95}], "formation_energy_with_fermi_level_at_valence_band_top_eV": {"+1": -1.77, "0": 1.89, "-1": 4.84}, "formation_energy_with_fermi_level_in_mid_gap_eV": 0.86, "growth_for_these_energies": {"favours_the_defect": "most", "chemical_potentials_from_elements_at_0_K_eV": {"As": -0.27, "Si": -4.49}, "in_equilibrium_with": ["solid K₃AsO₄ (structure by analogy)", "solid K₃AsO₃ (structure by analogy)"]}, "capture_of_a_carrier": {"charge_before": -1, "captures": "hole", "zero_phonon_line_eV": 2.95, "relaxation_energy_eV": null, "mean_phonon_energy_meV": null, "huang_rhys_factor": null, "classical_barrier_to_nonradiative_capture_eV": null, "emission_peak_if_radiative_eV": null, "emission_width_at_300_K_eV": null}}, "structure": {"cell": {"a": 6.436, "b": 8.87, "c": 10.855, "beta": 124.88}, "sites": [["K", "4e", 0.1028, 0.2179, 0.2224], ["K", "4e", 0.2931, 0.5262, 0.0454], ["K", "4e", 0.4708, 0.149, 0.0857], ["Si", "4e", 0.174, 0.636, 0.6263], ["O", "2a", 0, 0, 0], ["O", "4e", 0.0054, 0.2147, 0.4346], ["O", "4e", 0.2391, 0.5818, 0.7878], ["O", "4e", 0.4279, 0.6589, 0.6287]], "relaxed_in": "r²SCAN", "starting_structure": "a measured one from the Crystallography Open Database"}, "ground_state": {"method": "r²SCAN", "program": "our DFT code", "energy_above_hull_meV_per_atom": 0, "magnetic_order": "none"}, "notes_on_the_results": {"notes": ["Aligned by the mean electrostatic potential, HSE06's valence-band top lies 0.78 eV below r²SCAN's, and its conduction-band bottom 0.22 eV above r²SCAN's, whose gap is 4.24 eV with the supercell's settings. Unless it is said below, a deep level stays put while those edges move, so its depth changes by that edge's shift.", "The formation energies and levels are from single points in our DFT code with r²SCAN, at the same k-point, on the structures that VASP relaxed: the perfect cell's and the defect's at charges of +1, 0 and −1. The elements' energies are our DFT code's too, as the chemical potentials are. The structures, the spins, the orbitals that decide which states count and the relaxation that follows a capture are VASP's. So are r²SCAN's own gap and band edges above, and the energy by which the perfect crystal traps a carrier, which therefore compares only roughly with the energies here.", "The level (+1/−1) takes more than one electron at once (negative U), and there the charge 0 lies 0.35 eV higher.", "At a charge of +1, it has 4 O at 1.68 to 1.75 Å, where Si had 4 O at 1.62 to 1.68 Å. At a charge of −1, it has 3 O at 1.79 Å, where Si had 4 O at 1.62 to 1.68 Å (of which 1 O is now 2.66 Å away), and lies 0.3 Å off the site, and one O atom has moved 1.3 Å away from the defect's site.", "At a charge of −1 the defect can capture a hole from the valence-band top, which frees 2.95 eV. The energy that the atoms then give to phonons is uncertain, since before they move the captured carrier may lie partly in a band, so it isn't given, and nor is what follows from it. Any error in HSE06's gap passes into these energies. This capture is at the level (0/−1), 2.95 eV above the valence-band top and 2.30 eV below the conduction-band bottom. That isn't among the levels above, since the state at a charge of 0 misses being stable by 0.35 eV where it comes nearest. In that state, with one unpaired electron and 79% of the atoms' spin on two O and one As, it has 4 O at 1.73 to 2.04 Å, where Si had 4 O at 1.62 to 1.68 Å, and one O atom has moved 1.0 Å off its site. The hole is taken from its band's edge, though by this method it first traps itself in this crystal, by 0.83 eV, which would lower the zero-phonon line by as much.", "O₂ is taken as no richer than at 1000 K and 1 bar, and all else is at 0 K. With the Fermi level less than 1.77 eV above the valence-band top, or less than 0.41 eV below the conduction-band bottom, its energy is below zero, so it would form until it had pushed the Fermi level back.", "Only the nearest neighbours are listed, so longer bonds may be left out. HSE06 often makes so wide a gap too narrow, by a few tenths of an eV or, in the widest, by over 2 eV, so levels may lie further from one edge or both than is given, and one just inside the true gap may be missed. The edges' error also passes into the formation energies of charged states, and of those with a shallow or localised carrier."]}, "run_times": {"this_property": ["Our DFT code, r²SCAN single point (30 atoms, 24 k-points): 13 s on 4 vCPUs (AMD EPYC).", "Our DFT code, HSE06 single point (30 atoms, 12 k-points): 91 s on 16 vCPUs (AMD EPYC).", "Our DFT code, r²SCAN single point with band energies (30 atoms, 40 k-points, bands at 4 k-points): 10 s on 16 vCPUs (AMD EPYC).", "Our DFT code, r²SCAN DFPT Γ-point phonons, permittivity and Born charges with their ground state (30 atoms, 24 k-points, further k-points of its own for the field's response): 84 s on 16 vCPUs (AMD EPYC).", "pydefect, finite-size charge corrections, 12 runs: 2 s each on 4 vCPUs (Intel Xeon), summing to 24 s.", "Our DFT code, r²SCAN single point, 4 runs (60 atoms, 1 k-point): from 14 s to 51 s (spin-polarised) on 4 vCPUs (Intel Xeon), summing to 2.0 min.", "Its runs, timed or not, include those on the perfect crystal, and any on an element, but not those behind its hull of competing phases."]}}